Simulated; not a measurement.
{"formula": "Na2TiV2O6", "space_group": "C2/m", "property": "magnetic ground state among collinear orders", "method": {"name": "r²SCAN+U (U = 1.4 eV on Ti and 1 eV on V)", "program": "dft", "known_error": "On oxides and halides with a U in our tests, it told rightly whether a magnet has a net moment or is an antiferromagnet in 158 of 184, missed measured ordered moments by 0.3 μB on average, and gave an order to 10 of 11 that really have none. Its competing phases and elements may have used any of our builds. Put on one zero, their energies agreed within 0.13 meV per atom in nine of ten, but about one magnetic run in fifty ended in another state."}, "notes": ["The moments are spins alone, and a site's is that within a sphere whose radius is about 0.4 of its atom's shortest bond.", "In our tests on oxides, the gap in r²SCAN with a U missed measured ones by 0.5 eV on average, and was about as often too wide as too narrow."], "caution": "Some of these results are doubtful; see the notes after them.", "values": {"magnetic_order": "antiferromagnetic", "kind_of_order_is_decided_in_this_method": true, "net_moment_μB_per_formula_unit": 0.0, "site_moments_μB": {"V": [1.49, -1.49]}, "list_of_orders": [{"order": "the ground state's order (spins opposed in none of the V–V pairs at 2.90 Å, all at 3.03 Å and all at 6.42 Å)", "energy_meV_per_magnetic_atom": -19.3}, {"order": "spins opposed in none of the V–V pairs at 2.90 Å, all at 3.03 Å and none at 6.42 Å", "energy_meV_per_magnetic_atom": -19.2}, {"order": "spins opposed in none of the V–V pairs at 2.90 Å, half at 3.03 Å and all at 6.42 Å", "energy_meV_per_magnetic_atom": -12.9}, {"order": "spins opposed in none of the V–V pairs at 2.90 Å, half at 3.03 Å and none at 6.42 Å", "energy_meV_per_magnetic_atom": -12.8}, {"order": "spins opposed in all of the V–V pairs at 2.90 Å, all at 3.03 Å and all at 6.42 Å", "energy_meV_per_magnetic_atom": -5.8}, {"order": "parallel spins", "energy_meV_per_magnetic_atom": 0}]}, "structure": {"cell": {"a": 5.207, "b": 8.849, "c": 5.748, "beta": 108.15}, "sites": [["Na", "4g", 0, 0.1706, 0], ["Ti", "2c", 0, 0, 0.5], ["V", "4h", 0, 0.3347, 0.5], ["O", "4i", 0.2587, 0, 0.3098], ["O", "8j", 0.2195, 0.1663, 0.6924]], "relaxed_in": "r²SCAN+U (U = 1.4 eV on Ti and 1 eV on V)", "starting_structure": "a calculated one from the Alexandria database"}, "ground_state": {"method": "r²SCAN+U", "program": "dft", "energy_above_hull_meV_per_atom": 6}, "notes_on_the_results": {"notes": ["By their coarse meshes of k-points, the list's energies can be several meV off.", "Spins are parallel out to 2.93 Å, and opposed in all of the V–V pairs at 3.00 Å.", "This is the lowest state found from 13 collinear starts. The list's distances and energies, per V, are from rougher runs with fewer k-points, on the structure relaxed from parallel spins. With the two compared states relaxed and with the full k-points, this state lies 24 meV per V below parallel spins. The list leaves out further states, from −5.7 up.", "The electrons with a U may settle in several states, and this is the lowest that a search found in this cell."]}}